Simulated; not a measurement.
{"formula": "C20H28N6O6S2", "space_group": "P-1", "property": "band gap", "method": {"name": "HSE06, without phonons or spin–orbit coupling, but for the values that name the coupling", "program": "dft", "known_error": ""}, "notes": ["Coordinates of k are in the reciprocal axes of the conventional cell."], "structure": {"cell": {"a": 7.174, "b": 7.343, "c": 12.909, "alpha": 89.42, "beta": 76.32, "gamma": 62.42}, "sites": [["C", "2i", 0.0322, 0.2475, 0.3933], ["C", "2i", 0.2381, 0.5619, 0.9675], ["C", "2i", 0.283, 0.0388, 0.8299], ["C", "2i", 0.2898, 0.0285, 0.0249], ["C", "2i", 0.3012, 0.5332, 0.8576], ["C", "2i", 0.3276, 0.56, 0.1406], ["C", "2i", 0.3898, 0.5298, 0.0275], ["C", "2i", 0.3943, 0.0182, 0.9175], ["C", "2i", 0.3929, 0.0109, 0.1059], ["C", "2i", 0.4786, 0.5317, 0.196], ["H", "2i", -0.011, 0.4652, 0.6062], ["H", "2i", -0.006, 1.0172, 0.6135], ["H", "2i", 0.07, 0.6104, 1.01], ["H", "2i", 0.1189, 0.0583, 0.8617], ["H", "2i", 0.1248, 0.0493, 0.0455], ["H", "2i", 0.1595, 0.6096, 0.1835], ["H", "2i", 0.1843, 0.5574, 0.8118], ["H", "2i", 0.2283, 0.4709, 0.6084], ["H", "2i", 0.2288, 0.7862, 0.6162], ["H", "2i", 0.2719, 0.1712, 0.7868], ["H", "2i", 0.3208, -0.0041, 0.3938], ["H", "2i", 0.3187, 0.2344, 0.4], ["H", "2i", 0.3074, 0.0182, 0.1885], ["H", "2i", 0.3734, 0.9021, 0.7706], ["O", "2i", 0.1584, 0.6922, 0.3679], ["O", "2i", 0.483, 0.3793, 0.3789], ["O", "2i", 0.4938, 0.7047, 0.3651], ["N", "2i", 0.0685, 0.5485, 0.6089], ["N", "2i", 0.0695, 0.8615, 0.6154], ["N", "2i", 0.2354, 0.153, 0.4035], ["S", "2i", 0.3967, 0.581, 0.3376]], "relaxed_in": "r²SCAN+rVV10", "starting_structure": "a measured one from the Crystallography Open Database"}, "values": {"band_gap_eV": 3.81, "gap_type": "direct", "valence_top_at": "zone-boundary point k = (0, 0.5, −0.5)", "conduction_bottom_at": "zone-boundary point k = (0, 0.5, −0.5)", "least_direct_gap_eV": 3.81, "band_gap_with_spin_orbit_eV": 3.81}, "ground_state": {"method": "r²SCAN+rVV10", "program": "dft", "energy_above_hull_meV_per_atom": 130, "band_gap_eV": 3.12, "magnetic_order": "none"}, "notes_on_the_results": {"notes": ["The valence bands are as high at the zone-boundary point k = (0, 0.5, 0), to within 0.01 eV.", "The conduction bands are as low at a point near k = (0.27, 0.41, 0.49), to within 0.01 eV.", "Spin–orbit coupling doesn't change the gap in r²SCAN on this structure, and so is taken not to change HSE06's."]}, "run_times": {"this_property": ["HSE06 single point with band energies (62 atoms, 12 k-points, bands at 7 k-points): 24 s on 16 vCPUs (Intel Xeon).", "r²SCAN single point, 2 runs (62 atoms): 11 s (18 k-points) and 19 s (80 k-points) on 16 vCPUs (Intel Xeon).", "r²SCAN single point with band energies, 2 runs (62 atoms, 18 k-points): 13 s (bands at 37 k-points) and 43 s (bands at 89 k-points) on 16 vCPUs.", "r²SCAN+SOC single point with band energies (62 atoms, 18 k-points, with a search for the band edges over many further k-points): 41 s on 16 vCPUs (Intel Xeon).", "Together these used 40 vCPU-minutes.", "Of these, the runs added for a study of the band edges with spin–orbit coupling (methods run: r²SCAN, r²SCAN+SOC) used 34 vCPU-minutes.", "A calculation may also rest on runs that weren't added for it."]}}